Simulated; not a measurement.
{"formula": "CuAl2O4", "space_group": "I4_1/amd", "property": "orbital make-up of the electronic states", "method": {"name": "r²SCAN+U (U = 3 eV on Cu), with Löwdin's projections of the states", "program": "our DFT code", "known_error": "In our tests on eleven compounds of Cr to Ni, VASP's U, which acts on other orbitals than our DFT code's, gave the d states 1 to 9 points more of the valence edge, in one made the lowest empty state another band's, and moved the d states' centre up by up to 0.4 eV and the anion's p down by up to 0.6 in the five where those were compared, while another choice of orbitals often changes a share by 10 to 60% of itself."}, "notes": ["Our DFT code projects the states on free atoms' orbitals, made orthogonal by Löwdin's method, and our own script averages over energy, so counts and shares are approximate.", "A shell's centre is the mean energy of the middle 80% of its filled states, over all its element's atoms, and its marks are the means around their 10% and 90% points. Its count includes its share of the bonds, so a formally empty shell has one too.", "What a shell has below the lowest energy that is counted, as in the 2s bands of N, O and F, is left out, so its count can be short.", "Energies are from the valence-band top, and states are counted down to −12 eV. A shell may have gaps between its marks, so its centre is a mean and needn't be a level. Weight in a distant band can pull a mark far out, and the centre too.", "The U lowers the filled states of the shell that it acts on and raises the empty ones, so these figures depend on its size.", "The shares of the highest filled and the lowest empty state are means over any states that are degenerate with them. Those within 0.3 eV can differ, since a flatter band nearby can outweigh that state.", "The rest of the states lies in shells that aren't named, such as most elements' outer s, or in no orbital, as between the atoms. Most metals' empty p shells aren't projected on, so their neighbours' counts and shares take in part of that weight.", "The remaining notes are on the crystal's structure and ground state.", "In our tests on ten oxides and oxychlorides of divalent Cu, the gap in r²SCAN with a U missed measured ones by 0.4 eV on average, and was from 1.0 too narrow to 0.4 too wide.", "r²SCAN+U can choose the wrong magnetic order, or give one to a crystal that really has none."], "caution": "The crystal's structure or ground state is in some doubt; see the notes after the results.", "values": {"filled_shells": {"Cu 3d": {"electrons_per_atom": 9.1, "centre_eV": -3.4, "lower_mark_eV": -5.7, "upper_mark_eV": -1.0}, "Al 3p": {"electrons_per_atom": 0.7, "centre_eV": -4.13, "lower_mark_eV": -6.0, "upper_mark_eV": -1.9}, "O 2p": {"electrons_per_atom": 5.2, "centre_eV": -3.17, "lower_mark_eV": -6.0, "upper_mark_eV": -0.9}}, "shares_within_0.3_eV_of_the_valence_band_top_percent": {"O 2p": 70, "Cu 3d": 27, "Al 3p": 1, "the rest": 2}, "shares_within_0.3_eV_of_the_conduction_band_bottom_percent": {"Cu 3d": 74, "O 2p": 22, "Al 3p": 1, "the rest": 4}, "shares_of_the_highest_filled_state_percent": {"O 2p": 72, "Cu 3d": 25, "Al 3p": 1, "the rest": 2}, "shares_of_the_lowest_empty_state_percent": {"Cu 3d": 77, "O 2p": 17, "Al 3p": 1, "the rest": 5}}, "structure": {"origin_choice": 2, "cell": {"a": 5.851, "c": 7.637}, "sites": [["Cu", "4a", 0, 0.75, 0.125], ["Al", "8d", 0, 0, 0.5], ["O", "16h", 0, 0.0377, 0.2534]], "relaxed_in": "r²SCAN+U (U = 3 eV on Cu)", "starting_structure": "a calculated one from the Open Quantum Materials Database"}, "ground_state": {"method": "r²SCAN+U", "program": "our DFT code", "energy_above_hull_meV_per_atom": 42, "magnetic_order": "antiferromagnetic"}, "notes_on_the_results": {"notes": ["The remaining notes are on the crystal's structure and ground state.", "The electrons with a U may settle in several states, and this is the lowest that a search found in this cell."]}, "run_times": {"this_property": ["Our DFT code, r²SCAN+U single point with density of states (28 atoms, 100 k-points, 800-point k-mesh for the density of states, spin-polarised): 77 s on 16 vCPUs (AMD EPYC)."]}}